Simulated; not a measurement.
{"property": "adsorption energy", "adsorbate": "CH4", "adsorbate_name": "methane", "adsorbate_formula": "CH4", "surface": "bare Cu(111)", "series": ["Adsorption of the hydrides of C, N, O and F on bare Cu(111), changing the element", "Adsorption of the fluoromethanes on bare Cu(111), changing the number of F", "Adsorption of CHx on bare Cu(111), changing the number of H", "Adsorption of the straight alkanes on bare Cu(111), changing the chain's length", "Adsorption of compounds of C on bare Cu(111), changing the ligands", "Adsorption of the compounds MH4 on bare Cu(111), changing the central atom M", "Adsorption of CH4 on the close-packed faces of bare metals, changing the metal", "Adsorption of CH4 on bare Cu, changing the face", "Adsorption of CH4 on the metals, nitrides and oxides that meet in selective deposition, changing the surface"], "definition": "The energy of the slab with one adsorbate, less those of the relaxed clean slab and the free adsorbate, so that a negative one means binding. It has no zero-point, thermal or spin–orbit term.", "method": "Plane-wave PAW DFT, with a dipole correction and Gaussian smearing of 0.2 eV, extrapolated to none. r²SCAN+rVV10 relaxed the slabs at a cutoff of 570 eV with a shifted 2×2 mesh, and their energies are single points with a shifted 4×4 mesh. rev-vdW-DF2 and vdW-DF2 each relaxed the lowest structure and its references again, with no search of its own (so a looser form may be lower in it) and with the slab scaled to its own lattice, at 510 eV (570 for vdW-DF2). The free adsorbate is in a box, at Γ with 0.01 eV of smearing. The DFT code's cutoffs are the middle of a smooth edge, and its single points have its search for lower electronic states. The slab's runs have no spin.", "slab": "The slab was cut from the bulk crystal, with 4 atomic layers. The lowest 2 are held at the bulk's places. Its cell has 64 Cu, and one adsorbate on one side, which is 1.14 per nm².", "search": "The learned potential PET-MAD with D3 and another learned potential proposed poses from 208 starts and 48 further moves. DFT took a few steps in 10 trials, and went on to relax 4. The search was for the whole molecule, and didn't look for its reactions, whose products may lie much lower. Starts were put in contact, so a barrier may lie between the gas and a structure here.", "known_errors": "Against 16 measured energies of NH₃ and small organic molecules on Cu, Ag, Au and Pt, r²SCAN+rVV10 failed our check. It missed them by 0.22 eV on average (31% of their mean), always binding too strongly, and changes between like cases by 0.22 eV (42%). The other methods' errors in the energies were 11% in rev-vdW-DF2, 34% in vdW-DF2 and 55% in RPBE (4 cases). Against the RPA on its own structures, on Cu, Ru, Mo and TiN, r²SCAN+rVV10 bound molecules more strongly by 0.42 eV on average (44%, in 38 cases), and atoms and radicals by 0.45 eV (12%, in 17). rev-vdW-DF2 did so by 21% and 13%. In 70 random cases, two searches that were at least as thorough as this one differed by over 0.05 eV in five (by up to 1.2 eV, or about 50%), and in a sixth only one of them found a minimum with the molecule whole. So a lower structure is missed in a few per cent or more. In 25 cases, 1.3 to 2 times the area moved the energy by 0.02 eV on average (1%), and 0.19 at most. On ten metallic faces two more held layers moved CO's and O's energies by 0.06 eV on average (2%), and by 0.13 at most.", "adsorption_energy_eV": {"r²SCAN+rVV10": -0.16, "rev-vdW-DF2": -0.12, "vdW-DF2": -0.12}, "agreement": "The 3 functionals agree on the sign. They span 0.04 eV, or 25% of r²SCAN+rVV10's value.", "in_r²SCAN+rVV10": {"geometry": {"about": "A bond here is a distance within 0.4 Å of the sum of two covalent radii, or 0.3 Å with H.", "binding": "No atom of it is within bonding distance of the surface, and it has no ordinary hydrogen bond.", "pair_that_comes_nearest_to_a_bond_ang": {"adsorbate H to surface Cu": 2.84}, "height_of_its_lowest_C_over_the_outermost_Cu_ang": 3.25, "its_most_changed_bonds_free_and_adsorbed_ang": {"C–H": [[1.087, 1.09], [1.088, 1.091], [1.087, 1.089], [1.088, 1.09]]}, "largest_move_in_the_slab_but_for_H_ang": {"Cu": 0.01}, "shortest_distance_to_its_periodic_images_ang": 8.3}, "parts_of_the_energy_eV": {"straining_the_slab": 0.0, "straining_the_adsorbate": 0.0, "joining_the_two_in_those_shapes": -0.16}, "rVV10's_term_within_the_whole_eV": -0.11, "bader_charges_e": {"net_on_the_adsorbate's_atoms": -0.02}, "dipole_of_the_free_adsorbate_debye": 0.0, "work_function_clean_and_covered_eV": [4.93, 4.77], "d_band_centre_of_the_clean_site_from_the_fermi_level_eV": {"Cu": -2.61}, "vibrations": {"about": "Harmonic and unscaled. The slab is fixed. Modes against the surface are rough, and those under 100 cm⁻¹ aren't listed.", "free_per_cm": [3151, 3149, 3149, 3031, 1561, 1561, 1326, 1325, 1325], "adsorbed_per_cm": [3132, 3116, 3108, 2999, 1539, 1537, 1314, 1314, 1300, 113, 106], "change_of_zero_point_energy_on_adsorption_eV": 0.01}, "structure": {"about": "In Å, from the slab's nearest atom, with z along the outward normal.", "cell_ang": [[10.07, 0.0, 0.0], [-5.035, 8.721, 0.0], [0.0, 0.0, 23.0]], "adsorbate": ["C -1.00 0.67 3.25", "H -0.94 0.65 4.34", "H -0.17 0.10 2.84", "H -0.94 1.70 2.91", "H -1.94 0.23 2.93"], "nearest_atoms_of_the_slab": ["Cu 0.00 0.00 0.00", "Cu -1.26 2.19 0.00", "Cu -2.52 0.00 0.00", "Cu 1.26 2.18 0.00", "Cu -1.26 -2.18 0.00", "Cu 2.52 0.00 0.00", "Cu 1.26 -2.18 0.00", "Cu -3.78 2.18 0.00", "Cu 0.00 4.36 0.00", "Cu -3.78 -2.18 0.00"]}}, "as_the_other_functionals_relaxed_it": {"rev-vdW-DF2": {"lattice_longer_by_percent": 1.3, "distance_from_its_H_to_Cu_ang": 3.11}, "vdW-DF2": {"lattice_longer_by_percent": 5.4, "distance_from_its_H_to_Cu_ang": 3.31}}, "orbital_levels_from_the_vacuum_eV": {"about": "An empty level within 1.2 eV of the vacuum is left out.", "r²SCAN+rVV10": {"free_adsorbate": {"highest_filled": -9.78}}}, "runs_below": "They are those on the slab with its adsorbate, and any that ran out of memory. The references' had like inputs, and are left out with their warnings. The first steps were stopped after six on purpose, which the DFT code can call a failure.", "run_times": ["relaxations with a learned potential, and not DFT (69 atoms): 4 s on one shared H100.", "search for poses with the learned potential PET-MAD-S 1.6.0 and D3 (69 atoms): 1,163 s on 16 vCPUs (AMD EPYC).", "r²SCAN+rVV10 first steps from several poses in the DFT code, 3 runs (69 atoms): 511 to 830 s each on 8 vCPUs (AMD EPYC).", "r²SCAN+rVV10 relaxation, 2 runs (69 atoms): 67 to 73 s each on 8 vCPUs (AMD EPYC).", "r²SCAN+rVV10 forces at displaced structures, for vibrations, in the DFT code (69 atoms): 2,286 s on 8 vCPUs (AMD EPYC).", "r²SCAN+rVV10 single point, 4 runs (69 atoms): 364 to 721 s each on 8 vCPUs (AMD EPYC).", "rev-vdW-DF2 relaxation (69 atoms): 534 s on 8 vCPUs (AMD EPYC).", "rev-vdW-DF2 single point (69 atoms): 110 s on 8 vCPUs (AMD EPYC).", "vdW-DF2 relaxation (69 atoms): 322 s on 8 vCPUs (AMD EPYC).", "vdW-DF2 single point (69 atoms): 104 s on 16 vCPUs (AMD EPYC)."]}